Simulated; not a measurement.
{"step": "CH3CH2CH* → CH3CH2C* + H*", "face": "Rh(211)", "about": "Part of a network of reactions for the thermal atomic layer deposition of Rh on itself. The slab was cut from the crystal at rev-vdW-DF2's lattice (a = 3.811 Å), and is 8.4 Å thick, with its lowest 50% of atoms held. It has (111) terraces three atoms wide, between (100) steps. In rev-vdW-DF2's tests of this slab with Cl, CO and an adatom, a finer k-mesh than the energies' moved an energy of adsorption by up to 0.02 eV (1.3%), a wider cell (where the site was the same) by 0.006 eV (0.4%), and more held layers by 0.03 eV (1.7%), where the percentages are of those energies' mean size. The clean slab has no moment in rev-vdW-DF2, but r²SCAN+rVV10 has a magnetic state that is 2 meV an atom lower, which isn't used.", "method": "Plane-wave PAW DFT in our DFT code. rev-vdW-DF2 made the structures and vibrations, from starts that learned potentials proposed, and r²SCAN+rVV10, optB88-vdW and RPBE are single points on those structures. optB88-vdW is close kin to rev-vdW-DF2, so their agreement shows little, and RPBE has no dispersion, so it binds large fragments too weakly. A star marks what is adsorbed. Each fragment is alone in its cell on a clean face, where a film that grows is crowded and rough. Energies are electronic, with no zero-point energy unless they say so. The slab is Rh72, with its lowest 36 atoms held, in a cell of 1.07 nm² by 25 Å, with a dipole correction. Its k-mesh is 2×2 shifted for structures and 3×3 for energies, which are extrapolated from a Gaussian smearing of 0.2 eV. Each energy had a search for lower electronic states. rev-vdW-DF2's also tested for a magnet, and the other methods have spin only where it found one. Wavenumbers are with the slab held still, so by the reduced mass the stretch of a bond to one of its atoms is too low, by up to about half where that atom is much the lighter. Reactants and products are each at their lowest found, and apart, from runs that aren't among those timed here. Atoms count as bonded within 1.22 times the sum of their covalent radii plus 0.1 Å, and hollows of different stacking aren't told apart.", "search": "The learned potential PET-MAD began 18 scans and 40 guesses with the bonds half made, and refined the lowest, which it also tried at 24 other places. Another learned potential climbed from 32 copies of the lowest tops. DFT tried 4 of the lowest paths, and a lower one may exist. Moves between sites and conformers are taken to be faster than the step. One calculator jumped between all these structures, which is the likely cause of any warning on its trajectory's energy.", "known_errors": ["Against 15 barriers of small molecules on Ru, Rh, Ir and NiAl, derived from measurements (three are those of functionals that match molecular beams, one of them RPBE), the mean absolute error was 0.41 eV (46% of the mean size) in rev-vdW-DF2, 0.50 (55%) in r²SCAN+rVV10, 0.35 (39%) in optB88-vdW and 0.16 (18%) in RPBE. On average rev-vdW-DF2 put the 7 from the gas 0.56 eV (77%) too low, the 5 splittings on the surface 0.29 eV (31%) too low and the 3 recombinations 0.28 eV (22%) too high. In rev-vdW-DF2, 29 differences between them of over 0.2 eV (0.87 on average) were 58% off, and 86% had the right sign. So rev-vdW-DF2 missed our pass mark (0.2 eV and 25%, with differences under 50% off and 85% right in sign). RPBE met it. Trends between faces are barely tested. No measured case had a halogen, a precursor or a large ligand, or was on Mo or a silicide.", "A random 162 steps were searched again on PET-MAD alone, about three times as hard and from another seed. In rev-vdW-DF2 its top was over 0.1 eV lower (about 14% of a typical barrier) in 24, and that much higher in 11. Only 10 of the lower ones were converged saddles that lead to the products, and those were at most 0.5 eV lower.", "As a test of the program alone, VASP made r²SCAN+rVV10 single points on the same structures for 1099 steps of smaller fragments without spin. Its barriers differed from our DFT code's by a mean 0.004 eV (0.6% of their mean size), and by at most 0.03."], "outcome": "The top is a saddle that was converged on DFT's forces, with a negative curvature along its mode. DFT relaxations from its two sides gave the structures before and after it. Those could stop at 0.05 eV/Å, so either may be a shelf and no true minimum.", "top_above_the_reactants_eV": {"rev-vdW-DF2": 0.2, "r²SCAN+rVV10": 0.16, "optB88-vdW": 0.31, "RPBE": 0.34, "range": "0.18 eV, 71% of their mean size (0.15 eV without RPBE)"}, "reaction_energy_eV": {"rev-vdW-DF2": -0.59, "r²SCAN+rVV10": -0.69, "optB88-vdW": -0.5, "RPBE": -0.48, "range": "0.21 eV, 37% of their mean size (0.19 eV without RPBE)", "signs": "agree"}, "rates": {"about": "By transition-state theory, at kT/h over the highest in free energy of the top and the two sides, with no tunnelling, diffusion or count of equivalent paths. Where two fragments meet, a constant is per site, and is to be multiplied by both coverages. The adsorbate's atoms vibrate harmonically on a rigid slab, with imaginary modes and those under 50 cm⁻¹ raised to that, which understates the entropy of what is loosely bound.", "°C": [200, 300, 400], "forward": {"rev-vdW-DF2_zero_point_change_to_the_top_eV": -0.11, "rev-vdW-DF2_prefactor_over_the_top_at_300_°C_per_s": "3.6e+12", "log10_rate_constant_per_s": {"rev-vdW-DF2": [11.5, 11.8, 11.9], "r²SCAN+rVV10": [12.0, 12.2, 12.3], "optB88-vdW": [10.4, 10.8, 11.1], "RPBE": [10.1, 10.6, 10.9], "range": [1.9, 1.6, 1.4], "range_without_RPBE": [1.6, 1.4, 1.2]}}, "backward": {"rev-vdW-DF2_zero_point_change_to_the_top_eV": -0.01, "rev-vdW-DF2_prefactor_over_the_top_at_300_°C_per_s": "5.3e+12", "log10_rate_constant_per_s": {"rev-vdW-DF2": [4.4, 5.9, 6.9], "r²SCAN+rVV10": [3.8, 5.4, 6.5], "optB88-vdW": [4.2, 5.8, 6.8], "RPBE": [4.1, 5.7, 6.7], "range": [0.6, 0.5, 0.4], "range_without_RPBE": [0.6, 0.5, 0.4]}}}, "in_rev-vdW-DF2": {"apart": {"CH3CH2CH*": "C to 2 Rh", "CH3CH2C*": "C to 3 Rh", "H*": "H to 2 Rh"}, "along_the_path": {"before": {"eV_against_the_top_on_the_structures_mesh": -0.01, "parting_C1–H2_Å": 1.26, "bonded": "C to 3 Rh; H to 1 Rh"}, "top": {"eV_against_the_top_on_the_structures_mesh": 0.0, "parting_C1–H2_Å": 1.4, "bonded": "C to 3 Rh; H to 1 Rh"}, "after": {"eV_against_the_top_on_the_structures_mesh": -0.78, "parting_C1–H2_Å": 3.09, "bonded": "C to 3 Rh; H to 2 Rh"}}, "at_the_top": {"bonds_to_the_slab_Å": {"C1–Rh(s)": [2.01, 2.06, 2.07], "H2–Rh(s)": [1.65]}, "own_bonds_Å": {"C1–H2": 1.4, "C1–C3": 1.52, "C3–H4": 1.11, "C3–H5": 1.11, "C3–C6": 1.53, "C6–H7": 1.1, "C6–H8": 1.1, "C6–H9": 1.1}, "bader_charge_e": -0.22, "bader_charges_e": {"C1": -0.33, "H2": -0.01, "C3": 0.06, "H4": 0.01, "H5": 0.02, "C6": 0.01, "H7": 0.01, "H8": -0.0, "H9": 0.0}, "work_function_eV": {"clean": 5.15, "with_it": 4.74}, "d_band_centre_of_the_bonded_atoms_when_clean_eV": -1.69, "largest_move_of_a_slab_atom_Å": 0.09, "wavenumbers_cm-1": "337i 51 114 138 222 242 341 444 511 557 744 906 1018 1041 1055 1231 1272 1348 1393 1426 1431 1889 2891 2913 2922 2975 3001", "structure_Å": "C1 0.00 0.00 1.10; H2 -0.28 1.26 1.62; C3 -0.25 -0.71 2.41; H4 0.38 -0.23 3.19; H5 -1.30 -0.52 2.71; C6 0.01 -2.22 2.41; H7 -0.66 -2.74 1.71; H8 1.05 -2.44 2.11; H9 -0.15 -2.63 3.42; Rh(s) -0.74 -0.84 -0.64; Rh(s) 1.73 -0.01 0.08; Rh(s) -0.42 1.73 0.05"}}, "run_times": ["a search for a fragment's poses with the learned potential PET-MAD (81 atoms): 365 s on 16 vCPUs (AMD EPYC).", "a search for a step's saddles with the learned potential PET-MAD (81 atoms): 1,140 s on 16 vCPUs (Intel Xeon).", "rev-vdW-DF2 search for a saddle and its ends in our DFT code, with the learned potential PET-MAD choosing the steps, 2 runs (81 atoms): 342 to 780 s each on 16 vCPUs (AMD EPYC, Intel Xeon).", "rev-vdW-DF2 relaxation of a slab in our DFT code (72 atoms): 34 s on 16 vCPUs (AMD EPYC).", "rev-vdW-DF2 single point on a slab in our DFT code, with a search for lower electronic states, 3 runs (72 to 81 atoms): 25 to 1,043 s each on 16 vCPUs (AMD EPYC, Intel Xeon).", "r²SCAN+rVV10 single point on a slab in our DFT code, with a search for lower electronic states, 2 runs (72 to 81 atoms): 122 to 381 s each on 16 vCPUs (AMD EPYC, Intel Xeon).", "optB88-vdW single point on a slab in our DFT code, with a search for lower electronic states, 2 runs (72 to 81 atoms): 38 to 145 s each on 16 vCPUs (AMD EPYC, Intel Xeon).", "RPBE single point on a slab in our DFT code, with a search for lower electronic states, 2 runs (72 to 81 atoms): 29 to 61 s each on 16 vCPUs (AMD EPYC, Intel Xeon).", "searches for saddles and their ends with a learned potential, and not DFT (81 atoms): 55 s on one shared H100.", "rev-vdW-DF2 force constants of an adsorbate by finite differences in our DFT code, 2 runs (81 atoms): 562 to 655 s each on 16 vCPUs (AMD EPYC, Intel Xeon)."]}